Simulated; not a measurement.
{"formula": "K2LiMoCl6", "space_group": "R-3m", "property": "effective masses", "method": {"name": "r²SCAN+U+rVV10 without spin–orbit coupling or phonons, as the bare bands' conductivity masses, averaged over each edge's carriers at 300 K", "program": "The DFT code and BoltzTraP2 26.3.1"}, "notes": ["A carrier's mass is the harmonic mean over directions.", "The distance to the next band is the least at one k-point, among the states within 0.1 eV of the edge.", "The masses are averaged over magnetic domains.", "The moments are held in their order, which a real crystal may have lost at 300 K. Another order, even of nearly the same energy, can halve or double a heavy mass.", "These masses can depend strongly on the U, and with the same U two codes differed by a quarter in one of our tests. Real carriers in such a crystal may hop as small polarons, which are left out.", "The remaining notes are on the crystal's structure and ground state.", "r²SCAN+U+rVV10 can choose the wrong magnetic order, or give one to a crystal that really has none."], "caution": "Some of these results are doubtful; see the notes after them.", "values": {"electron_mass_mₑ": 2.4, "electron_masses_by_direction_mₑ": {"in the ab plane": 1.9, "along c": 5.1}, "electron_density_of_states_mass_mₑ": 2.3, "effective_density_of_conduction_states_at_300_K_per_cm3": 8.7e+19, "distance_to_the_next_conduction_band_of_its_spin_eV": 0.12, "hole_mass_mₑ": 3.9, "hole_masses_by_direction_mₑ": {"in the ab plane": 3.1, "along c": 8.3}, "hole_density_of_states_mass_mₑ": 4.1, "effective_density_of_valence_states_at_300_K_per_cm3": 2.1e+20, "distance_to_the_next_valence_band_of_its_spin_eV": 0.05}, "structure": {"cell": {"a": 6.952, "c": 35.108}, "sites": [["K", "6c", 0, 0, 0.1264], ["K", "6c", 0, 0, 0.293], ["Li", "6c", 0, 0, 0.4136], ["Mo", "3a", 0, 0, 0], ["Mo", "3b", 0, 0, 0.5], ["Cl", "18h", 0.1652, 0.8348, 0.4587], ["Cl", "18h", 0.1652, 0.8348, 0.0407]], "relaxed_in": "r²SCAN+U+rVV10 (U = 2.7 eV on Mo)", "starting_structure": "a calculated one from the Alexandria database"}, "ground_state": {"method": "r²SCAN+U+rVV10", "program": "dft", "energy_above_hull_meV_per_atom": 14, "magnetic_order": "antiferromagnetic"}, "notes_on_the_results": {"notes": ["HSE06 puts a band edge in another valley, so the masses may differ from these.", "The magnetic cell is twice as large as the crystal's primitive cell. That folds the bands, so the next band can be the same one, brought from another wavevector.", "The remaining notes are on the crystal's structure and ground state.", "The gap in r²SCAN+U+rVV10 may be too narrow, but a U on Mo or W can also open a gap in a crystal that is really a metal."], "on_the_method": {"known_error": "We have no test on magnets or on bands as narrow as its holes', whose masses depend strongly on the functional and the U, and whose real carriers often hop as small polarons."}}, "run_times": {"this_property": ["r²SCAN+U+rVV10 single point with band energies, 9 runs (40 atoms, 64 k-points, spin-polarised): from 52 s (bands at 1 k-point) to 6.3 min (bands at 160 k-points) on 16 vCPUs (Intel Xeon), summing to 33 min.", "BoltzTraP2, band interpolation and Boltzmann transport (40 atoms, 22 bands, 390 irreducible k-points): 6 s on 4 vCPUs (AMD EPYC).", "Together these used 8.7 vCPU-hours."]}}